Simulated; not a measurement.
{"formula": "Cs2KMnF6", "space_group": "Fm-3m", "property": "relaxed structure and ground state", "method": {"name": "BLYP", "program": "dft", "in_general": "The crystal is relaxed with density functional theory in a plane-wave PAW code, using BLYP, a GGA functional, with spin. DFT starts from a learned potential's guess (PET-MAD or PET-OMat) where that lies near the starting structure, and from the starting structure too where the guess goes far. A few collinear magnetic orders are tried wherever a moment survives, and the relaxation keeps the starting symmetry unless such an order lowers it. All this is at 0 K, for perfectly ordered crystals, without zero-point energy, spin–orbit coupling, a Hubbard U or long-range dispersion forces."}, "caution": "Some of these results are doubtful; see the notes after them.", "structure": {"cell": {"a": 9.307}, "sites": [["Cs", "8c", 0.25, 0.25, 0.25], ["K", "4a", 0, 0, 0], ["Mn", "4b", 0.5, 0.5, 0.5], ["F", "24e", 0.2866, 0, 0]], "relaxed_in": "BLYP", "starting_structure": "a calculated one from the Materials Project", "before_relaxation": {"space_group": "Fm-3m", "cell": {"a": 9.218}, "sites": [["Cs", "8c", 0.25, 0.25, 0.25], ["K", "4a", 0, 0, 0], ["Mn", "4b", 0.5, 0.5, 0.5], ["F", "24e", 0.2842, 0, 0]]}}, "values": {"volume_Å3_per_atom": 20.15, "density_g_per_cm3": 3.9, "formation_energy_eV_per_atom": -2.817, "band_gap_eV": 0.45, "least_direct_gap_eV": 0.51, "magnetic_order": "ferromagnetic", "net_spin_moment_μB_per_formula_unit": 4.0, "largest_atomic_spin_moment_μB": 3.18}, "notes_on_the_results": {"notes": ["Relaxed Cs₂KMnF₆: space group Fm-3m, 10 atoms in the primitive cell, 20.15 Å³ per atom, 3.90 g/cm³", "Neighbours: Cs has 12 F at 3.31 Å [distorted CsF₁₂ cuboctahedron]. K has 6 F at 2.67 Å [KF₆ octahedron]. Mn has 6 F at 1.99 Å [MnF₆ octahedron]. F has 1 Mn at 1.99 Å, 1 K at 2.67 Å and 4 Cs at 3.31 Å.", "Formation energy: −2.817 eV per atom, from bcc Cs (space group Im-3m), bcc K (space group Im-3m), α-Mn (space group I-43m, taken as ferrimagnetic, unlike the real metal) and F₂ molecules.", "Magnetism: undecided, since the lowest states are too close to rank with confidence. One has opposed spins and no net moment, and the results here are for another, which is ferromagnetic, with a net moment of 4.00 μB per formula unit (μ₀M = 0.232 T). The moments within atomic spheres, whose radii are about 0.4 of each atom's shortest bond and so grow with it, are Mn 3.18; F 0.05 and 0.02 μB.", "No state is clearly lower than this one, of those found from ten collinear starts. On one structure close to the final one, rougher runs with fewer k-points give the states these energies in meV per Mn, by the share of Mn–Mn pairs that are opposed: half at 6.54 Å, −0.1; parallel, 0; all at 6.54 Å, +0.2. With each relaxed and with the full k-points, the best other state lies 0.1 meV per Mn lower. That is within these runs' error, and here parallel spins are shown. In the rougher runs, an opposed order at +0.2 meV per Mn has a gap in BLYP that is 0.05 eV wider than parallel spins'.", "The starting symmetry leaves electrons in a partly filled degenerate level, so strains that split it were tried too, and led to this state.", "Parallel spins gain 135 meV per Mn on leaving the crystal's symmetry, under which the electrons share a degenerate level's orbitals equally. That comes from filling some of those orbitals rather than others, together with the distortion, and mostly from the filling if the atoms hardly move.", "That distortion strains the crystal by up to 2.3% and shifts atoms by up to 0.08 Å, which is averaged out in the structure above. Before that averaging, Mn has 6 F (2 at 1.86 and 4 at 2.05 Å).", "Band gap (BLYP): 0.45 eV, indirect, from L to X. Both edges belong to the majority spin. The least direct gap within one spin is 0.51 eV, at X."]}, "run_times": {"this_calculation": ["The learned potential PET-OMat, first guess at the structure, which DFT may not use (10 atoms): 10 s on 4 vCPUs (Intel Xeon).", "BLYP single point, 16 runs (spin-polarised): from 4 s (10 atoms, 5×5×5 k-mesh, light settings) to 14 s (20 atoms, 32 k-points, light settings) on 4 vCPUs, summing to 1.9 min.", "BLYP single point (20 atoms, 108 k-points, spin-polarised): 8 s on 16 vCPUs (AMD EPYC).", "BLYP relaxation (10 atoms, 6×6×6 k-mesh, spin-polarised, 5 steps): 14 s on 4 vCPUs (Intel Xeon).", "BLYP relaxation (10 atoms, 192 k-points, spin-polarised, 9 steps): 19 s on 16 vCPUs (AMD EPYC).", "BLYP single point with band energies, 2 runs (10 atoms, 192 k-points, spin-polarised): 7 s (bands at 8 k-points) and 11 s (bands at 60 k-points) on 4 vCPUs (AMD EPYC).", "Together these used 18 vCPU-minutes."]}}